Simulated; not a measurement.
{"film": "amorphous Ga₂O₃", "defect": "one added H", "series": "Added H atoms in amorphous Ga₂O₃, from site to site", "method": "Plane-wave PAW DFT in our DFT code, at the one k-point (¼, ¼, ¼) and at the film's own fixed lattice. r²SCAN found the structures, with the middle of a smooth cutoff at 330 eV in the searches and then at 540 eV. HSE06, DD-PBE0 and HISS are single points at those structures, at 510 eV. DD-PBE0 has 1/ε∞ = 0.307 of exact exchange, by the film's calculated ε∞, and HISS is a double range-separated hybrid. An even number of electrons was relaxed without spin, and then tested for a lower magnetic state in r²SCAN, but in the hybrids only at saddles with a narrow gap. \"HSE06, relaxed\" is no single point, but has each structure converged again in HSE06. At each charge DFT relaxed starting structures about the site, and for a full shell that stayed there a learned potential proposed more. The lowest form at the site was taken, which needn't be the lowest in the cell. Where hops were searched, it then settled, step by step, into any lower minimum that it reaches with its electrons kept, either over less than 0.2 eV or, if that minimum is no hop away, by a way no higher than its lowest hop. Values are for the settled form unless they say otherwise. H was searched throughout one sphere, of radius 3.5 Å about an O, so its forms lie at different places. At +1 it's a hydroxyl. At −1 it was searched as H⁻ on metal, and separately as a hydroxyl beside two electrons that metals trap within 4.2 Å of the H, and a level takes the lower of those in each method unless it says otherwise. That second search mostly began by drawing two metals together as the O between them made way. It had no learned potential, hops or settling, so how fast its form arises is unknown, and charge 0 wasn't started from it. A formation energy has the Fermi level at the conduction edge, counts O from ½O₂ and H from ½H₂ at rest, and has Kumagai and Oba's correction for a charge's images. A level (q/q′) is the Fermi level at which those charges tie. Levels are counted from the same method's conduction edge in the perfect cell, with its atoms at rest, so a negative one is in the gap and a positive one in the band. That edge is at Γ, from a 2×2×2 mesh. Electrons that spread over more than a quarter of the atoms are the band's, and give no value. Atoms' shares and charges, lengths and harmonic wavenumbers are r²SCAN's. A free energy adds the ideal gas and three modes for each atom that comes or goes, and no other change in the film's vibrations or edges. To see whether the glass itself had relaxed, each full shell's form was undone, with any missing O put back in the best of up to 25 holes. A form one hop away wasn't, and may include such a gain. It's the end of one of the lowest few hops, and others may end lower. In, Ga and Zn count as bonded to O within 2.65, 2.35 and 2.5 Å, and to H within 2.45, 2.2 and 2.25. A bond to O is broken or made if it passes that by 0.15 Å on both sides. Coordinates are in Å from the O, the vacant site, the H or the middle of two H.", "film's_making": "The film is modelled by 8 cubic, periodic and stoichiometric cells of 180 atoms, with no surface and no hydrogen of their own. A learned potential cooled each from a melt, at 10 K/ps from 1,900 to 700 K, at no pressure. r²SCAN relaxed the cells to zero pressure, though a cube keeps a shear stress of about 1 GPa, and aged them: it put a vacancy (neutral, and +2) or a proton at each O, or a hydride beside each metal atom, relaxed, undid that and relaxed again, and kept any form that was over 0.04 eV lower with no O–O or metal–metal bond. A wider search can still find lower ones. A sputtered or ALD film isn't made so, and its structure may differ.", "known_errors": "At 34 sites r²SCAN's search was repeated with twice the effort and another seed. Of their 60 forms, 49 kept their energy within 0.05 eV. Seven came out lower, by up to 0.4 eV (about 30% of r²SCAN's gap), and four higher, by up to 0.75. Forms in five compositions were relaxed again in cells eight times as large, in r²SCAN at the lower cutoff and with no new search. Some bare vacancies then gave their electrons to the band, and fell by 0.4 to 1.5 eV (30% of r²SCAN's gap or more), so the small cell can hold forms that a film wouldn't. They were all three neutral ones whose filled level lay within 0.3 eV of the conduction edge, three of 13 from there to 0.7, and seven of nine at +1 within 0.6, but none of 13 deeper forms. With electrons kept at the defect, 39 levels moved by 0.05 eV (root mean square; 4% of that gap), and 81 formation energies by 0.06, but 20 others, in which more than five atoms move over 0.5 Å, by 0.18 (15%). At the same structures, 16 r²SCAN levels differed in VASP by 0.04 eV, and 40 formation energies by 0.07 (root mean squares; 3 and 5% of the gap). From each method's conduction edge, 29 levels lay on average 0.57 eV higher in r²SCAN than in the RPA with G₀W₀'s edge, and 0.40 higher in HSE06 (19 and 14% of G₀W₀'s gap). DD-PBE0's and HISS's differed from the RPA's by 2 and 5% of it (root mean squares), though their gaps are 17% wider. Those tests were made before the hydroxyl was searched at −1. With about twice the starts its energy stayed within 0.05 eV at 17 of 24 sites, fell at six, by up to 0.3 eV (about 25% of r²SCAN's gap), and rose at one, by 0.4. A site then also starts from the whole cell's other minima, which lowered about one in eight, by a median of 0.3 eV and up to 1.2. Others may be missed by as much. In cells eight times as large, 20 forms with two electrons trapped beside one H were relaxed again too. Five of the nine whose filled level lay over r²SCAN's conduction edge or within 0.3 eV of it gave them to the band, but none of 11 deeper ones. With their electrons kept, their levels moved by 0.05 eV (root mean square; 3% of r²SCAN's gap). With the hydroxyl, 13 r²SCAN levels differed in VASP by 0.02 eV (2% of the gap), and 11 lay on average 0.57 eV over the RPA's, HSE06's 0.36 over, DD-PBE0's 0.04 under and HISS's 0.06 over (19, 12, 1 and 2% of G₀W₀'s gap). The correction for images puts its whole charge at the H, which by a model of two point charges lowers its level by about 0.02 eV.", "lab_check": "We found no measured thermodynamic level or formation energy of this defect in an amorphous film, so those and their trends with composition are unchecked. r²SCAN and HSE06 make H a shallow donor in crystalline ZnO, In₂O₃ and β-Ga₂O₃, as H or muonium is observed to be, while DD-PBE0 and HISS put its (+1/−1) level 0.3 eV under β-Ga₂O₃'s conduction edge. In dense amorphous InGaZnO₄ each method makes the lowest H⁺ stabler than the lowest H⁻ up to the conduction edge, in all eight cells, and in HSE06 no neutral atom was stable at any of 58 sites, as measured carriers and muons imply. A hydroxyl beside two trapped electrons, which was searched after that check, is stabler than the cell's lowest H⁺ at the edge in one of them in DD-PBE0 and HISS, and in none in r²SCAN or HSE06. With no bar set, H⁻'s filled level there (at the 50 or so sites where it stood out from the valence band) was on average 27% shallower in HSE06 than a measured state that grows with H but may be OH's, and 3 to 6% deeper in HISS and DD-PBE0. Five of hydrogen's harmonic wavenumbers in crystalline ZnO and In₂O₃ were 5.3% from measured ones in r²SCAN (root mean square, with the stretches' anharmonicity taken out), which just misses our bar of 5%. HSE06's gap of amorphous InGaZnO₄ is 21% under measured ones, and DD-PBE0's and HISS's are 8 to 9% over.", "cell": {"atoms": "Ga72 O108", "side_Å": 12.82, "film's_density_g/cm³": 5.26}, "site": "cell 4, site 168, an O that was chosen at random, apart from its cell's others", "cell's_gap_eV": {"r²SCAN": 2.46, "HSE06": 3.62, "DD-PBE0": 4.93, "HISS": 4.68, "HSE06, relaxed": 3.64}, "calculated_static_permittivity_in_the_correction": 11.1, "charges": [{"charge": "+1", "starting_structures": "62, of which 12 went to another place or bonding", "hydrogen_is": "a hydroxyl", "hydrogen": [{"nearest_O_Å": 0.969, "next_O_Å": 2.17, "between_those_O_Å": 2.97, "nearest_O's_metals": "Ga at 1.90 Å (5 O), Ga at 2.01 Å (6 O)", "Bader_charge_e": 0.59}], "from_the_chosen_site_Å": 2.89, "film's_change": {"furthest_move": "Ga by 1.05 Å", "move_over_0.5_Å": "1 Ga", "bonds_broken": "1 Ga–O", "bonds_made": "1 Ga–O"}, "atoms_within_3.5_Å_xyz": "H 0.00 0.00 0.00; O 0.62 0.48 0.57; O -2.05 0.13 -0.70; Ga 2.09 0.92 -0.54; O 2.28 -0.92 -0.87; Ga -2.37 0.17 1.16; Ga 0.15 2.25 1.40; O 1.14 1.60 -1.98; O 0.32 -2.70 -0.63; Ga -1.55 1.68 -1.62; O -0.75 2.81 -0.26; Ga 1.87 -2.18 0.52; O -1.44 1.37 2.14; O -2.08 -1.64 1.41; O 1.02 -1.80 2.23; Ga -1.36 -2.88 0.11; O 1.77 2.90 0.22; O 1.47 1.55 2.68; Ga 1.37 -0.24 3.18", "H's_wavenumbers_cm⁻¹": [3671, 966, 693], "formation_energy_eV": {"r²SCAN": -0.04, "HSE06": 0.24, "DD-PBE0": 0.78, "HISS": 0.67, "HSE06, relaxed": 0.26}, "of_which_the_images'_correction_in_r²SCAN_eV": 0.14}, {"charge": "0", "searched_without": "any start from the hydroxyl beside trapped electrons, which with one electron may be a form too, and the lowest", "starting_structures": "2, of which 1 trapped their charge elsewhere in the film and 1 gave electrons to the conduction band", "no_form": "r²SCAN found none here, and the hybrids weren't tried."}, {"charge": "−1", "searched_as": "H⁻ on metal", "starting_structures": "45, of which 10 went to another place or bonding and 1 gave electrons to the conduction band", "hydrogen_is": "H on metal", "hydrogen": [{"nearest_O_Å": 2.375, "its_metals": "Ga at 1.52 Å (3 O)", "Bader_charge_e": -0.35}], "from_the_chosen_site_Å": 2.5, "film's_change": {"furthest_move": "Ga by 1.51 Å", "move_over_0.5_Å": "2 Ga and 4 O", "bonds_broken": "2 Ga–O", "bonds_made": "2 Ga–O"}, "atoms_within_3.5_Å_xyz": "H 0.00 0.00 0.00; Ga 0.99 0.70 0.92; O -1.13 -0.88 -1.89; O -0.97 2.04 -1.24; O 0.57 -2.09 1.44; O 1.69 -1.59 -1.30; O 1.36 2.31 0.02; O -2.23 0.93 1.44; O 0.42 1.08 2.61; O 2.60 -0.23 1.23; Ga 0.62 -1.00 -2.66; Ga -1.61 2.38 0.45; O -2.30 -1.75 0.47; Ga 1.02 2.12 -1.81; Ga -1.91 0.78 -2.21; Ga 1.19 -3.00 -0.12; Ga -1.15 -2.22 2.05; O 0.98 0.76 -3.05; Ga -3.33 -0.20 0.43; Ga -1.78 -2.57 -1.43; Ga -1.37 0.71 3.09", "H's_wavenumbers_cm⁻¹": [2121, 790, 619], "highest_filled_Kohn–Sham_level_with_over_8%_on_H,_where_near_or_over_the_valence_edge_eV": {"r²SCAN": -2.31, "HSE06": -3.33, "DD-PBE0": -4.59, "HISS": -4.3, "HSE06, relaxed": -3.33}, "formation_energy_eV": {"r²SCAN": 0.77, "HSE06": 0.58, "DD-PBE0": 0.02, "HISS": 0.07, "HSE06, relaxed": 0.56}, "of_which_the_images'_correction_in_r²SCAN_eV": 0.08}, {"charge": "−1", "searched_as": "a hydroxyl beside two trapped electrons", "starting_structures": "78, of which 29 went to another place or bonding, 3 gave electrons to the conduction band and 1 trapped their charge elsewhere in the film, but the structure given came from a search of the whole cell, whose runs are in that one's record", "hydrogen_is": "a hydroxyl", "hydrogen": [{"nearest_O_Å": 0.968, "next_O_Å": 2.21, "between_those_O_Å": 3.01, "nearest_O's_metals": "Ga at 1.91 Å (5 O), Ga at 1.98 Å (6 O)", "Bader_charge_e": 0.59}], "trapped_electrons": {"of_the_highest_filled_level": "Ga with 3 O has 19% (and gains 0.63 e), Ga with 3 O has 19% (and gains 0.62 e)", "closest_of_those_metals": "Ga–Ga at 2.41 Å, against 4.20 in the perfect film"}, "from_the_chosen_site_Å": 2.85, "film's_change": {"furthest_move": "O by 1.56 Å", "move_over_0.5_Å": "2 O and 2 Ga", "bonds_broken": "2 Ga–O", "bonds_made": "1 Ga–O"}, "atoms_within_3.5_Å_xyz": "H 0.00 0.00 0.00; O 0.62 0.51 0.54; O -2.10 0.10 -0.69; Ga 2.12 0.99 -0.53; O 2.26 -0.83 -0.94; Ga 0.06 2.22 1.38; O 0.35 -2.68 -0.73; Ga -2.56 0.03 1.21; Ga -1.69 1.69 -1.54; O 1.18 1.65 -2.01; O -1.88 -1.73 1.39; O -1.56 1.36 2.06; O -0.77 2.81 -0.29; Ga 1.93 -2.17 0.46; O 1.01 -1.79 2.16; Ga -1.33 -2.85 0.00; O 1.41 1.58 2.65; Ga 1.32 -0.23 3.12; O 1.76 2.91 0.17", "H's_wavenumbers_cm⁻¹": [3687, 927, 687], "trapped_electrons'_Kohn–Sham_level_eV": {"r²SCAN": -1.78, "HSE06": -2.61, "DD-PBE0": -3.79, "HISS": -3.38, "HSE06, relaxed": -2.57}, "formation_energy_eV": {"r²SCAN": 0.09, "HSE06": -0.03, "DD-PBE0": -0.49, "HISS": -0.23, "HSE06, relaxed": -0.05}, "of_which_the_images'_correction_in_r²SCAN_eV": 0.09, "to_add_for_a_free_energy_eV": {"for its H, against 0.05 bar of H₂": {"100 °C": 0.44}}}], "level_(+1/−1)_from_the_conduction_edge_eV": {"r²SCAN": 0.07, "HSE06": -0.13, "DD-PBE0": -0.63, "HISS": -0.45, "HSE06, relaxed": -0.16}, "that_level_with_each_form_at_−1_eV": {"searched as H⁻ on metal": {"r²SCAN": 0.41, "HSE06": 0.17, "DD-PBE0": -0.38, "HISS": -0.3, "HSE06, relaxed": 0.15}, "searched as a hydroxyl beside two trapped electrons": {"r²SCAN": 0.07, "HSE06": -0.13, "DD-PBE0": -0.63, "HISS": -0.45, "HSE06, relaxed": -0.16}}, "stable_charge_at_the_conduction_edge,_before_any_hop": {"r²SCAN": "+1", "HSE06": "−1", "DD-PBE0": "−1", "HISS": "−1", "HSE06, relaxed": "−1"}, "those_methods_agree_on_it": false, "notes": ["At charge +1, the film doesn't go back once the defect is undone, but in r²SCAN stays 0.19 eV over where it began.", "In the first form at −1, the film doesn't go back once the defect is undone, but in r²SCAN stays 0.89 eV over where it began."], "note_on_the_runs": "A run of rough relaxations has up to four, with the time of all and the steps of the longest.", "run_times": ["rough r²SCAN relaxations of a search, in our DFT code, 33 runs (180 to 181 atoms): 53 to 558 s each on 8 vCPUs (AMD EPYC).", "relaxations with a learned potential, and not DFT, 2 runs (181 atoms): 6 to 8 s each on one shared H100.", "r²SCAN relaxation and single point, in our DFT code, 6 runs (180 to 181 atoms): 166 to 756 s each on 8 vCPUs (AMD EPYC, Intel Xeon).", "single points in HSE06, DD-PBE0, HISS, with the search for lower states, in our DFT code, 3 runs (180 to 181 atoms): 37 to 58 s each on one H200.", "HSE06 relaxation and single point, in our DFT code, 3 runs (180 to 181 atoms): 18 to 27 s each on one H200.", "r²SCAN force constants by finite differences, in our DFT code, 3 runs (181 atoms): 253 to 979 s each on 8 vCPUs (AMD EPYC, Intel Xeon).", "the molecule H₂ in each method, in our DFT code (2 atoms): 47 s on one H200.", "rough r²SCAN relaxations of a search, in our DFT code, 22 runs (180 to 181 atoms): 160 to 3,456 s each on 4 vCPUs (AMD EPYC, Intel Xeon).", "single points in HSE06, DD-PBE0, HISS, with the search for lower states, in our DFT code (181 atoms): 61 s on one H100.", "HSE06 relaxation and single point, in our DFT code (181 atoms): 27 s on one H100.", "rough r²SCAN relaxations of a search, in our DFT code (180 atoms): 8 s on one H200.", "r²SCAN relaxation and single point, in our DFT code (180 atoms): 11 s on one H200.", "single points in r²SCAN, HSE06, DD-PBE0, HISS, with the search for lower states, in our DFT code (180 atoms): 122 s on one H200.", "single points in HSE06, with the search for lower states, in our DFT code (180 atoms): 39 s on one H200."]}